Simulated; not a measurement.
{"reaction": "Fe(CO)4(NCMe) → Fe(CO)3(NCMe) + CO", "what": "Loss of CO from (acetonitrile)tetracarbonyliron as a neutral molecule, in the gas", "ligands": {"CO": "carbonyl", "NCMe": "acetonitrile"}, "about": "Each species is calculated as one uncharged molecule in vacuum, in its lowest form found, whatever its form in a real solid, liquid or vapour. Molecules are chosen to fill series, and some have never been made.", "series": ["Loss of CO from Fe(CO)4Z (Z neutral) as a neutral molecule, in the gas"], "method": {"program": "The DFT code, in Gaussian basis sets, with all electrons and scalar relativity (X2C).", "structures": "Shapes, conformers and spins were searched with the learned potential OrbMol-v2. The lowest few of each spin were then relaxed in PBE0-D3(BJ), which also gave the harmonic vibrations. That used x2c-TZVPPall on C and H, and the energies' basis on other atoms.", "energies": "Single points on those structures, each with a search for lower electronic states, in x2c-TZVPPall (quadruple zeta from K on) with added diffuse functions, and with no counterpoise correction. Open shells are unrestricted, and so is a singlet where that lowers it. Each species has the spin that is lowest in ωB97M-V, which is the main method. ωB97M(2) is a double hybrid. Its second-order term can fail badly for a partly filled d shell, above all in the first row.", "CCSD(T)": "On restricted Hartree–Fock orbitals, in x2c-TZVPPall, plus MP2's change on going to x2c-QZVPPall with added diffuse functions. Hf to Hg instead have cc-pwCVTZ-PP and cc-pwCVQZ-PP, with core potentials. The valence is correlated, with any shells just under it, and the rest is frozen. It isn't extrapolated to a complete basis.", "thermal_terms": "An ideal gas at 1 bar, of rigid rotors with PBE0-D3(BJ)'s unscaled harmonic vibrations. The entropy of modes under about 100 cm⁻¹ is damped by Grimme's formula. Only one conformer counts, so entropies and free energies of floppy molecules are rough. All the methods share these terms, and the spin–orbit shift.", "charges_and_bond_orders": "Intrinsic charges and spin populations come from the DFT code's own form of intrinsic atomic orbitals, and bond orders are Wiberg–Mayer indices in similar orbitals.", "spin_orbit_coupling": "Only degenerate radicals' first-order lowering is counted, from their PBE0 orbitals, or for a free atom from the DFT code's built-in PBE atom."}, "check_against_measurements": "On 25 measured binding enthalpies of neutral ligands (mostly CO on transition metals, and amines and ethers on group 13), ωB97M-V is off by a mean of 13 kJ/mol (12%), and misses the marks that were set beforehand. Its changes between like molecules are 52% off, and 23 of the 27 clear ones have the right sign. The other methods' mean errors are PBE0-D3(BJ) 14% (a miss), r²SCAN-D4 17% (a miss), ωB97M(2) 27% (a miss), CCSD(T) 9.9% on 18. CCSD(T)'s leaves out 2 cases with a free Cu atom or opposed spins, withheld by a rule made after this check showed that such values can be far off.", "check_of_the_search": "Of 139 random reactions that were searched again, with 2.5 times the effort and other random starts, 0 of 263 species and 2 of 32 saddles came out over 4 kJ/mol lower. The largest fall in a barrier was 41 kJ/mol (13%). The reaction enthalpies moved by a mean of 0.1 kJ/mol (0.04%). That leaves out 1 whose repeat hadn't ended.", "doubts": ["Some of these results are doubtful; see the notes after them."], "products_less_reactants": {"enthalpy_at_298_K_kJ_per_mol": {"ωB97M-V": 95.5, "PBE0-D3(BJ)": 114.1, "r²SCAN-D4": 138.7, "ωB97M(2)": 208.3, "CCSD(T)": 135.7}, "agreement": "The 5 values agree on its sign. They span 113 kJ/mol, or 118% of ωB97M-V's.", "its_parts_kJ_per_mol": {"ωB97M-V electronic energy": 106.1, "spin–orbit shift": 0.0, "PBE0-D3(BJ) zero-point energy": -16.2, "heating to 298 K": 5.6}, "PBE0-D3(BJ)_entropy_at_298_K_J_per_mol_K": 186, "ωB97M-V_Gibbs_energy_at_1_bar_kJ_per_mol": {"298 K": 40, "500 K": 2, "700 K": -36}, "D3(BJ)_dispersion's_part_of_PBE0's_value_kJ_per_mol": 11.3}, "the_broken_bond_in_PBE0-D3(BJ)": {"ligand": "CO", "distances_Å": {"Fe–C": 1.79}, "bond_order": 0.79, "relaxed_force_constant_N_per_m": 277, "ligand's_intrinsic_charge_e": -0.19, "ligand's_Bader_charge_e": -0.22, "electronic_energy_to_part_the_unrelaxed_fragments_kJ_per_mol": 214, "their_relaxation_afterwards_kJ_per_mol": {"the rest": -87, "the ligand": -2}}, "ceilings_on_the_rate": {"method": "A rough ceiling, as no path was searched: the equilibrium constant, times the rate at which the two products would rejoin if every collision of hard spheres 5 Å across did so, and at most kT/h. A barrier to rejoining, a change of spin or the need to line up makes the real rate lower, perhaps by powers of ten. It's the forward rate alone, in the high-pressure limit, so a small molecule at a reactor's pressure can be far slower, and a surface far faster. The rates aren't checked against measurements, and an error of 10 kJ/mol changes one 8-fold at 300 °C. The methods share their entropies, whose error can be tenfold too, and isn't in the spread.", "200 °C": {"log10_of_the_rate_per_s": {"ωB97M-V": 9.1, "PBE0-D3(BJ)": 7.1, "r²SCAN-D4": 4.3, "ωB97M(2)": -3.3, "CCSD(T)": 4.7}, "spread_across_methods_in_powers_of_ten": 12.4, "in_ωB97M-V": {"set_by": "the products' parting", "ΔH_kJ_per_mol": 96, "log10_of_the_prefactor_of_exp(−ΔH/RT)_per_s": 19.7}}, "300 °C": {"log10_of_the_rate_per_s": {"ωB97M-V": 10.9, "PBE0-D3(BJ)": 9.2, "r²SCAN-D4": 7.0, "ωB97M(2)": 0.6, "CCSD(T)": 7.3}, "spread_across_methods_in_powers_of_ten": 10.3, "in_ωB97M-V": {"set_by": "the products' parting", "ΔH_kJ_per_mol": 95, "log10_of_the_prefactor_of_exp(−ΔH/RT)_per_s": 19.6}}, "400 °C": {"log10_of_the_rate_per_s": {"ωB97M-V": 12.2, "PBE0-D3(BJ)": 10.7, "r²SCAN-D4": 8.8, "ωB97M(2)": 3.4, "CCSD(T)": 9.1}, "spread_across_methods_in_powers_of_ten": 8.7, "in_ωB97M-V": {"set_by": "the products' parting", "ΔH_kJ_per_mol": 94, "log10_of_the_prefactor_of_exp(−ΔH/RT)_per_s": 19.5}}}, "species": [{"species": "Fe(CO)4(NCMe)", "name": "(acetonitrile)tetracarbonyliron", "formula": "C6H3FeNO4", "spin": "singlet", "spins_tried": ["singlet", "triplet"], "starts_relaxed": {"by the learned potential": 38, "by DFT, until clearly higher": 3}, "in_PBE0-D3(BJ)": {"bonds_to_the_centre": [{"ligand": "CO", "count": 3, "distances_Å": {"Fe–C": 1.79}, "bond_order": 0.79, "relaxed_force_constant_N_per_m": 277, "ligand's_intrinsic_charge_e": -0.19}, {"ligand": "CO", "count": 1, "distances_Å": {"Fe–C": 1.761}, "bond_order": 0.9, "relaxed_force_constant_N_per_m": 326, "ligand's_intrinsic_charge_e": -0.1}, {"ligand": "NCMe", "count": 1, "distances_Å": {"Fe–N": 1.922}, "bond_order": 0.38, "relaxed_force_constant_N_per_m": 173, "ligand's_intrinsic_charge_e": 0.12}], "angles_degrees": {"C–Fe–C": [90, 91, 119, 122], "C–Fe–N": [90, 91, 179]}, "centre's_charge_e": {"intrinsic": 0.56, "Bader": 0.8}, "dipole_moment_D": 6.94, "highest_filled_level_eV": -6.22, "orbital_gap_eV": 5.34, "zero_point_energy_kJ_per_mol": 215.3, "entropy_at_298_K_J_per_mol_K": 483, "strongest_harmonic_infrared_bands_[cm⁻¹,km/mol]": [[468, 36], [662, 302], [2072, 2811], [2094, 584], [2164, 326]], "atoms_Å": "Fe 0.000 0.000 0.000; C 1.757 0.288 0.183; O 2.879 0.474 0.292; C -0.664 -0.349 -1.625; O -1.089 -0.558 -2.664; C -1.109 0.046 1.404; O -1.823 0.077 2.295; C -0.252 1.725 -0.249; O -0.412 2.843 -0.405; C 0.705 -4.385 0.788; C 0.472 -2.986 0.517; N 0.290 -1.875 0.309; H 1.775 -4.592 0.779; H 0.218 -4.999 0.030; H 0.302 -4.644 1.768"}}, {"species": "Fe(CO)3(NCMe)", "name": "(acetonitrile)tricarbonyliron", "formula": "C5H3FeNO3", "spin": "triplet", "⟨S²⟩_in_ωB97M-V": 2.069, "spins_tried": ["singlet", "triplet"], "electronic_energies_of_other_low_spins_over_this_one_kJ_per_mol": {"singlet": {"ωB97M-V": 56.4, "PBE0-D3(BJ)": 51.7, "r²SCAN-D4": 38.3, "ωB97M(2)": -38.3}}, "starts_relaxed": {"by the learned potential": 66, "by DFT, until clearly higher": 3}, "in_PBE0-D3(BJ)": {"bonds_to_the_centre": [{"ligand": "CO", "count": 3, "distances_Å": {"Fe–C": 1.814}, "bond_order": 0.85, "relaxed_force_constant_N_per_m": 238, "ligand's_intrinsic_charge_e": -0.24}, {"ligand": "NCMe", "count": 1, "distances_Å": {"Fe–N": 1.956}, "bond_order": 0.31, "relaxed_force_constant_N_per_m": 133, "ligand's_intrinsic_charge_e": 0.07}], "angles_degrees": {"C–Fe–C": [97], "C–Fe–N": [119, 120]}, "centre's_charge_e": {"intrinsic": 0.66, "Bader": 0.83}, "centre's_intrinsic_spin_population": 1.91, "dipole_moment_D": 9.19, "highest_filled_level_eV": -5.66, "orbital_gap_eV": 3.85, "zero_point_energy_kJ_per_mol": 185.8, "entropy_at_298_K_J_per_mol_K": 472, "strongest_harmonic_infrared_bands_[cm⁻¹,km/mol]": [[479, 65], [551, 16], [1456, 24], [2045, 2777], [2129, 497]], "atoms_Å": "Fe 0.000 0.000 0.000; C -0.256 0.259 -1.777; O -0.381 0.451 -2.897; C 0.026 1.746 0.488; O 0.072 2.856 0.761; C 1.795 -0.252 -0.058; O 2.931 -0.375 -0.116; C -2.592 -2.978 2.254; C -1.773 -2.030 1.539; N -1.120 -1.277 0.970; H -2.365 -3.991 1.918; H -2.396 -2.905 3.324; H -3.647 -2.770 2.070"}}, {"species": "CO", "name": "carbon monoxide", "formula": "CO", "smiles": "[C-]#[O+]", "spin": "singlet"}], "notes_on_the_results": {"doubts": ["ωB97M-V's reaction energy is 40 kJ/mol below CCSD(T)'s 146 (both electronic), so the main value is unsure.", "The reaction energy by ωB97M(2) lies 70 kJ/mol outside the range of ωB97M-V, PBE0-D3(BJ) and r²SCAN-D4. Either side may be wrong, as where one determinant describes a species badly.", "The methods disagree on the spin of Fe(CO)3(NCMe): the singlet is lower in ωB97M(2). Every value is for the triplet.", "CCSD(T) is unsure for Fe(CO)3(NCMe), whose T1 diagnostic is 0.049."]}, "run_times": ["search over shapes, conformers and spins, with the learned potential OrbMol-v2, 3 runs (2 to 15 atoms): 11 to 139 s each on 4 vCPUs (AMD EPYC, Intel Xeon).", "PBE0-D3(BJ) relaxations and vibrations, in the DFT code, 2 runs (13 to 15 atoms): 660 to 918 s each on 8 vCPUs (AMD EPYC).", "single points in four functionals, with PBE0's charges and bond orders, in the DFT code, 3 runs (13 to 15 atoms): 152 to 646 s each on 8 vCPUs (AMD EPYC).", "PBE0-D3(BJ) relaxations and vibrations, in the DFT code (2 atoms): 6 s on 4 vCPUs (AMD EPYC).", "single points in four functionals, with PBE0's charges and bond orders, in the DFT code (2 atoms): 9 s on 4 vCPUs (AMD EPYC).", "CCSD(T) in a triple-zeta basis, and MP2 in a quadruple-zeta one, in the DFT code (15 atoms): 1,156 s on 16 vCPUs (AMD EPYC).", "CCSD(T) in a triple-zeta basis, and MP2 in a quadruple-zeta one, in the DFT code, in which at least one calculation stopped for want of memory (13 atoms): 950 s on 16 vCPUs (AMD EPYC).", "CCSD(T) in a triple-zeta basis, and MP2 in a quadruple-zeta one, in the DFT code (13 atoms): 2,178 s on 32 vCPUs (AMD EPYC).", "CCSD(T) in a triple-zeta basis, and MP2 in a quadruple-zeta one, in the DFT code (2 atoms): 3 s on 4 vCPUs (AMD EPYC).", "PBE0-D3(BJ) single points of the two unrelaxed fragments, in the DFT code (13 atoms): 26 s on 4 vCPUs (AMD EPYC)."]}